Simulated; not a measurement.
{"formula": "BaZn2As2", "space_group": "Pnma", "property": "the gap's shift by zero-point motion and by warming, and its slope", "method": {"name": "the gap with temperature, starting from the crystal as relaxed in r²SCAN", "program": "VASP 6.6.1; our DFT code; the learned potential PET-OMAD; the learned potential PET-MAD; the learned potential PET-OMat", "settings": {"functional": "r2SCAN"}, "run_in": "r²SCAN", "by_quantity": ["band gap: r²SCAN's gap plus its shift to 300 K, by r²SCAN's harmonic phonons, and in part a learned potential's expansion of a structure that it relaxed and DFT didn't", "slope of the gap with temperature, zero-point shift of the gap: r²SCAN's harmonic phonons, and in part a learned potential's expansion of a structure that it relaxed and DFT didn't"], "in_general": "Second-order perturbation theory (Allen, Heine and Cardona, non-adiabatic) shifts the ground state's band edges by PBEsol's or r²SCAN's harmonic phonons, corrected for long polar waves. Thermal expansion comes from a learned potential, which relaxes the crystal itself, and its effect from the ground state's method. Anharmonicity, spin–orbit coupling and excitons are omitted. PBE's zero-point shifts mostly lie within 25% of measured ones (Miglio and others, 2020), and slopes are usually too gentle. A run that names no functional takes r²SCAN where the tool allows that for the crystal, and otherwise PBEsol. In our tests on 15 crystals, r²SCAN's zero-point shifts were 40% over measured ones at the median. PBEsol's shifts are ABINIT's or Quantum ESPRESSO 7.5's, with our own pseudopotentials. r²SCAN's are VASP's, from displaced supercells. Our scripts join the sums and work out α, the expansion, supercells' force constants and, outside ABINIT, the longest waves."}, "caution": "Some of these results are doubtful; see the notes after them.", "structure": {"cell": {"a": 10.032, "b": 4.246, "c": 10.874}, "sites": [["Ba", "4c", 0.247, 0.25, 0.3262], ["Zn", "4c", 0.048, 0.25, 0.6172], ["Zn", "4c", 0.099, 0.25, 0.0505], ["As", "4c", 0.3504, 0.25, 0.0399], ["As", "4c", 0.4788, 0.25, 0.6595]], "relaxed_in": "r²SCAN", "starting_structure": "a measured one from the Crystallography Open Database"}, "values": {"zero-point_shift_of_the_gap_with_r²SCAN's_phonons_in_meV": -23, "shift_of_the_gap_at_300_K_from_the_static_crystal's_with_r²SCAN's_phonons_in_meV": -20, "change_of_the_gap_with_temperature_near_300_K_with_r²SCAN's_phonons_in_meV/K": -0.005, "change_of_the_gap_with_temperature_near_300_K_at_a_fixed_lattice_with_r²SCAN's_phonons_in_meV/K": -0.096, "zero-point_shift_of_the_gap_at_a_fixed_lattice_with_r²SCAN's_phonons_in_meV": -31, "shift_of_the_gap_at_300_K_at_a_fixed_lattice_with_r²SCAN's_phonons_in_meV": -50, "band_gap_at_300_K_with_r²SCAN's_phonons_in_eV": 0.52, "Fröhlich_coupling_α_of_the_more_strongly_coupled_carrier_with_r²SCAN's_phonons": 0.6}, "notes_on_the_results": {"notes": ["The gap with temperature, by the non-adiabatic theory of Allen, Heine and Cardona in VASP, with r²SCAN's electrons and harmonic phonons in the ground state's own cell. Between the ground state's band edges this calculation has a gap of 0.54 eV.", "At a fixed lattice, zero-point motion moves the valence edge (at Γ) by +12 meV and the conduction edge (at Γ) by −20, and so the gap by −31. At 300 K these are +7, −43 and −50 meV.", "For comparison, the long-range field of polar phonons alone would bind a hole by 12 meV (α = 0.54, with ⟨√m⟩² = 0.37 electron masses), and an electron by 13 meV (α = 0.6, with ⟨√m⟩² = 0.41 electron masses). That is Fröhlich's αħω, with ε∞ = 12.5, ε₀ = 22.7 and a mean polar phonon of 21 meV. The Born charges and ε∞ are by perturbation theory in our DFT code, with r²SCAN.", "The phonons' mean energy is 16 meV. The atoms' root mean square displacements along one axis at 0 and 300 K are, in pm: Zn 4.8 and 10.6; As 4.2 and 9.1; Ba 4.1 and 10.6.", "The crystal distorts, or has imaginary modes at rest or under a slight strain, in the learned potential PET-OMAD, which relaxes the structure in place of DFT. The thermal expansion is by the quasi-harmonic approximation to first order, in the learned potential PET-MAD, on a structure that the potential relaxed and DFT didn't. Put on the ground state's own cell, it changes the volume by +0.48% at 0 K and +1.57% at 300 K, by which temperature it has changed a by +0.53%, b by +0.46% and c by +0.58%. In r²SCAN that moves the gap by +8 and +30 meV, with a slope of +0.092 meV/K near 300 K. A second learned potential, PET-OMat, gives its own expansion, likewise of a structure that it relaxed, by which the gap in r²SCAN moves by +8 and +36 meV, with a slope of +0.115 meV/K. Such potentials' expansions are typically 10 to 20% off measurement, and they often err on which axis expands more.", "In all, the gap lies −23 meV from the static crystal's at 0 K, and −20 meV at 300 K. Near 300 K it changes by −0.005 meV/K: −0.096 by vibrations and +0.092 by expansion. With r²SCAN's static gap of 0.54 eV, that leaves 0.52 eV at 300 K.", "The phonons were calculated in one supercell, of 60 atoms and with one wave vector for its electrons, and interpolated to a mesh of 8×18×8, with a correction for longer polar waves. Halving that mesh moves the shifts at 0 and 300 K by 11 and 4 meV, and the slope by 0.03 meV/K."], "on_the_method": {"caveats": ["The crystal distorts, or has imaginary modes at rest or under a slight strain, in the learned potential PET-OMAD, which relaxes the structure in place of DFT.", "A second learned potential, PET-OMat, gives its own expansion, likewise of a structure that it relaxed, by which the gap in r²SCAN moves by +8 and +36 meV, with a slope of +0.115 meV/K. Such potentials' expansions are typically 10 to 20% off measurement, and they often err on which axis expands more."]}}, "run_times": {"this_calculation": ["Our DFT code, r²SCAN DFPT permittivity and Born charges with their ground state (20 atoms, 84 k-points, further k-points of its own for the field's response): 9.5 min on 16 vCPUs (Intel Xeon).", "The learned potential PET-OMAD, relaxation and elastic constants (20 atoms): 13 s on 4 vCPUs (Intel Xeon).", "The learned potential PET-MAD, relaxation, and quasi-harmonic phonons in supercells (20-atom unit cell): 3.5 min on 4 vCPUs (Intel Xeon).", "Our DFT code, r²SCAN single point, 7 runs (20 atoms, 84 k-points): 30 to 35 s each on 4 vCPUs (AMD EPYC), summing to 3.8 min.", "Our DFT code, r²SCAN single point with band energies, 7 runs (20 atoms, 60 k-points, bands at 24 k-points): 11 to 24 s each on 16 vCPUs, summing to 1.9 min.", "The learned potential PET-OMat, relaxation, and quasi-harmonic phonons in supercells (20-atom unit cell): 3.3 min on 4 vCPUs (Intel Xeon)."]}}